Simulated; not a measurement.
{"film": "densified amorphous SiO₂", "guest": "Rb", "charge": "+1", "method": "Plane-wave PAW DFT in our DFT code, at Γ, in fixed periodic cells with one added atom of the guest. Many starts were proposed by a learned potential, and r²SCAN found every structure here, with a cutoff of 330 eV, coarse grids and a held total spin. Energies are single points at those structures, with a free spin and the program's search for lower electronic states, in r²SCAN, r²SCAN+rVV10 and PBEsol at 570 eV, and in HSE06 and DD-PBE0 at 510 eV. (The cutoffs are smooth, and the program's warnings quote their upper ends, 10% higher.) Another method may prefer another site, spin or path than r²SCAN's. DD-PBE0 is PBE0 with 1/ε∞ of exact exchange, here 0.43. A full shell with a wide gap was tested for a magnetic state only in r²SCAN. There is no spin–orbit coupling, and no thermal or zero-point term. A cell's highest filled and lowest empty Kohn–Sham levels are given where they lie at the guest, shifted for its images, which can put them outside the gap.", "cells": "The film is modelled by 5 periodic cells, with no surface, which were chosen from 12 for a low energy and a wide gap. Each was built from chosen groups, with no dangling bond, by Wooten, Winer and Weaire's bond switching on our own rough springs, at a chosen 2.7 g/cm³, so its chemistry is assumed, and a deposited film has more defects. The learned potential PET-MAD-S 1.6 then relaxed each, with or without a brief anneal, and kept whichever of 40 or more local disturbances lowered it, and r²SCAN+rVV10 relaxed it to zero stress. This record uses 2 of them.", "check_against_measurements": "This film and charge haven't been checked. In the method's main check, which it missed, singly charged ions' barriers in SiO₂ and As₂Se₃ were about a quarter too low. Six looser comparisons were from 56% too low to 31% too high, and four disputed or doubtful measurements were missed by factors of 2 to 9.", "known_errors": "Cells' barriers scatter by a median 21% of their mean. A missed chain leaves a barrier too high, and a missed site too low. Searched twice as hard from another seed, 11 barriers under 2.8 eV moved by a mean of 7% (37% at worst). Higher ones are usually too high: 11 moved by a mean of 12% (39% at worst), mostly downwards. The RPA, at r²SCAN's structures, differed from 113 full shells' barriers by a mean of 4%, and VASP's r²SCAN from 14 barriers by 1%. In cells four times as large, 9 barriers at charge +1 moved by a mean of 1.4%, and 3 other saddles weren't found again. Real films have rarer and deeper traps, and other defects, than a few small cells do.", "film_alone": {"atoms_in_a_cell": {"Si": 40, "O": 80}, "density_g_per_cm3": 2.57, "r²SCAN_permittivity_at_Γ_as_a_median_of_three_cells": {"static": 4.32, "optical": 2.33}, "gap_at_Γ_eV": {"r²SCAN": 6.37, "r²SCAN+rVV10": 6.26, "PBEsol": 5.62, "HSE06": 7.54, "DD-PBE0": 10.23}}, "definitions": "A cell's barrier is the highest top on the lowest chain of hops found that takes the guest from its lowest site to a site at least 10 Å away, and counts from the lowest site. The search, in r²SCAN, pulled the guest from the low sites in many directions, ran elastic bands between some of them, converged the saddles that mattered, and relaxed to both sides of each. The other methods were run only at the first site and r²SCAN's one or two highest tops, so they can miss their own highest. It's that atom's own barrier, with no field and no other defect. The charge is the whole cell's, and the barrier has no correction for its images. The film's strain energy is that of its atoms as they stand, with the guest taken away, over the untouched film. Its lasting change compares the last site with the first, each emptied and relaxed. Two of the film's atoms count as bonded up to 0.33 Å over their covalent radii's sum, unless both are Si, Ge, B or P and they share two or more N, O or C neighbours. A bond is listed as broken or made only if their distance also changes by over 0.5 Å, and a metal's contacts with metals, Si or Ge aren't listed.", "this_charge's_mean_energy_over_the_stablest_at_mid-gap_eV": {"r²SCAN": 0.0, "HSE06": 0.0}, "mean_barrier_eV": {"r²SCAN": 2.75, "r²SCAN+rVV10": 2.72, "PBEsol": 2.45, "HSE06": 2.75, "DD-PBE0": 2.74}, "methods_spread_percent_of_r²SCAN's": 11, "methods_agree_on_the_cells'_order": true, "rates": {"about": "log₁₀ of the rate a second of such a move, from each method's mean barrier, with an assumed prefactor of 10¹³ a second, no field, and the film and the charge unchanged. An error of 0.2 eV is 1.5 powers of ten at 400 °C.", "100 °C": {"r²SCAN": -24.1, "r²SCAN+rVV10": -23.7, "PBEsol": -20.1, "HSE06": -24.1, "DD-PBE0": -24.0, "r²SCAN's_slowest_and_fastest_cells": [-30.4, -17.7]}, "400 °C": {"r²SCAN": -7.6, "r²SCAN+rVV10": -7.4, "PBEsol": -5.3, "HSE06": -7.6, "DD-PBE0": -7.5, "r²SCAN's_slowest_and_fastest_cells": [-11.1, -4.0]}}, "by_cell": {"cell 1": {"search": "5 paths that a learned potential proposed, 298 pulls and 9 bands met 19 sites and 19 converged saddles, in 7,784 force calls, of which the last 4,721 gained little or nothing.", "barrier_eV": {"r²SCAN+rVV10": 3.19, "PBEsol": 2.86, "HSE06": 3.23, "DD-PBE0": 3.25}, "r²SCAN": {"lowest_site": {"film's_bonds_changed": "none", "neighbours_Å": "O 2.71, O 2.78, O 2.78, O 2.86, O 2.93, O 3.02, O 3.30, O 3.34, O 3.40", "guest's_Bader_charge_e": 0.89, "cell's_moment_μB": 0, "film's_strain_energy_eV": 0.39, "atoms_within_3.6_Å_of_the_guest_xyz": "O -2.47 -0.66 0.90; O 1.84 1.48 -1.47; O 2.31 -1.55 0.07; O 0.79 -1.73 2.14; O -1.82 -1.79 -1.44; O 1.44 2.53 0.82; Si -3.02 -1.17 -0.56; O -0.54 1.59 -2.84; O -1.84 1.31 2.46; Si 0.73 2.42 -2.26; O 1.66 -1.63 -2.48; Si 2.63 2.21 -0.23; Si 2.00 -2.50 1.35; O 0.06 3.37 -1.12"}, "highest_top": {"distance_from_the_lowest_site_Å": 5.8, "film's_bonds_changed_since_then": "none", "neighbours_Å": "O 2.39, O 2.49, O 2.50, O 2.67, O 2.71, O 2.95", "guest's_Bader_charge_e": 0.85, "cell's_moment_μB": 0, "film's_strain_energy_eV": 1.87, "atoms_within_3.6_Å_of_the_guest_xyz": "O 2.13 -0.46 -0.99; O -2.23 -0.86 -0.70; O -0.11 2.15 1.26; O -1.99 0.34 1.74; O -0.14 -2.55 -0.92; O 2.13 2.03 -0.06; Si 2.47 1.09 -1.34; Si -1.07 1.53 2.41; Si -3.02 -0.35 0.66; Si -1.69 -2.29 -1.28; O 1.86 -2.65 0.58; Si 2.88 -1.63 -0.17; O 1.49 1.54 -2.55; Si 1.21 3.01 0.82; Si 0.42 -3.34 0.38; O -0.56 -2.96 1.62"}, "hops": [{"top_eV": 1.3, "top_is": "a site with next to no barrier beside it", "neighbours_at_the_top_Å": "O 2.59, O 2.65, O 2.66, O 2.67, O 2.74, O 2.89, O 2.98, O 3.28", "next_site_eV": 0.26, "neighbours_there_Å": "O 2.63, O 2.71, O 2.80, O 2.81, O 2.95, O 3.04, O 3.09, O 3.14, O 3.41", "guest_moves_Å": 6.4, "film's_largest_move_Å": 0.3, "lesser_sites_passed": 1}, {"neighbours_at_the_top_Å": "O 2.39, O 2.49, O 2.50, O 2.67, O 2.71, O 2.95", "next_site_eV": 0.83, "neighbours_there_Å": "O 2.59, O 2.64, O 2.70, O 2.71, O 2.84, O 2.93, O 2.98, O 3.15, O 3.23, O 3.27", "guest_moves_Å": 5.8, "film's_largest_move_Å": 0.3}, {"top_eV": 1.05, "neighbours_at_the_top_Å": "O 2.51, O 2.57, O 2.72, O 2.77, O 3.04, O 3.14, O 3.23", "next_site_eV": 0.24, "neighbours_there_Å": "O 2.69, O 2.69, O 2.79, O 2.82, O 2.83, O 2.88", "guest_moves_Å": 2.6, "film's_largest_move_Å": 0.3}, {"top_eV": 1.53, "neighbours_at_the_top_Å": "O 2.54, O 2.56, O 2.68, O 2.84, O 3.01, O 3.02, O 3.06, O 3.25, O 3.32, O 3.36", "next_site_eV": 0.87, "neighbours_there_Å": "O 2.54, O 2.63, O 2.74, O 2.76, O 2.83, O 2.85, O 2.98, O 2.99, O 3.04, O 3.10", "guest_moves_Å": 4.0, "film's_largest_move_Å": 0.3}], "film's_bonds_changed_at_the_end": "none", "lasting_change_in_the_film_eV": 0.0}}, "cell 2": {"search": "168 pulls and 4 bands met 12 sites and 5 converged saddles, in 3,596 force calls, until nothing was left to try.", "barrier_eV": {"r²SCAN": 2.27, "r²SCAN+rVV10": 2.26, "PBEsol": 2.03, "HSE06": 2.28, "DD-PBE0": 2.22}, "r²SCAN": {"lowest_site": {"film's_bonds_changed": "none", "neighbours_Å": "O 3.00, O 3.02, O 3.04, O 3.13, O 3.24, O 3.31, O 3.34, O 3.42", "guest's_Bader_charge_e": 0.92, "cell's_moment_μB": 0, "film's_strain_energy_eV": 0.23}, "highest_top": {"distance_from_the_lowest_site_Å": 7.3, "film's_bonds_changed_since_then": "none", "neighbours_Å": "O 2.51, O 2.56, O 2.73, O 2.91, O 2.93, O 3.11, O 3.15, O 3.18", "guest's_Bader_charge_e": 0.88, "cell's_moment_μB": 0, "film's_strain_energy_eV": 1.1, "atoms_within_3.6_Å_of_the_guest_xyz": "O -0.32 -2.06 -1.38; O -0.64 2.47 0.24; O 1.18 1.41 2.02; Si 0.84 -2.74 -0.47; O 0.26 -2.70 1.05; O 2.22 -1.85 -0.49; Si -0.12 2.36 1.80; O -0.21 2.14 -2.25; Si -1.41 2.52 -1.22; O -2.52 1.32 -1.36; O 3.09 0.30 0.71; O -1.36 1.62 2.50; Si 2.62 0.68 2.23; Si -1.83 -2.28 -1.96; O -2.24 -0.90 -2.65"}, "hops": [{"top_eV": 1.83, "neighbours_at_the_top_Å": "O 2.54, O 2.62, O 2.72, O 2.77, O 2.85, Si 2.87, O 3.09, O 3.16, O 3.24, O 3.29", "next_site_eV": 1.63, "neighbours_there_Å": "O 2.55, O 2.62, O 2.76, O 2.79, O 2.79, O 2.82, O 2.85, Si 2.88, O 2.90", "guest_moves_Å": 3.5, "film's_largest_move_Å": 0.5}, {"top_eV": 2.26, "neighbours_at_the_top_Å": "O 2.45, O 2.65, O 2.71, O 2.78, O 2.94, O 2.95, O 3.38", "next_site_eV": 0.54, "neighbours_there_Å": "O 2.64, O 2.76, O 2.92, O 2.92, O 3.00, O 3.03, O 3.04, O 3.11, O 3.24, O 3.41", "guest_moves_Å": 3.5, "film's_largest_move_Å": 0.5}, {"top_eV": 2.27, "neighbours_at_the_top_Å": "O 2.51, O 2.56, O 2.73, O 2.91, O 2.93, O 3.11, O 3.15, O 3.18", "next_site_eV": 0.34, "neighbours_there_Å": "O 2.80, O 2.84, O 2.85, O 2.88, O 2.92, O 2.97, O 3.02, O 3.31, O 3.34", "guest_moves_Å": 4.7, "film's_largest_move_Å": 0.2}, {"top_eV": 1.49, "neighbours_at_the_top_Å": "O 2.48, O 2.67, O 2.74, O 2.92, O 3.20, O 3.29, O 3.38", "next_site_eV": 1.0, "neighbours_there_Å": "O 2.61, O 2.73, O 2.76, O 2.83, O 2.93, O 3.01, O 3.07, O 3.08, O 3.17", "guest_moves_Å": 3.1, "film's_largest_move_Å": 0.2}], "film's_bonds_changed_at_the_end": "none", "lasting_change_in_the_film_eV": 0.0}}}, "run_times": ["further relaxations at one charge, in r²SCAN at the searches' cutoff, in our DFT code, 2 runs (121 atoms): 41 to 44 s each on one H100.", "a stretch of the search for hops, in r²SCAN at the searches' cutoff, in our DFT code, 3 runs (121 atoms): 303 to 477 s each on one H100.", "searches for saddles and their ends with a learned potential, and not DFT, 2 runs (121 atoms): 273 to 318 s each on one shared H100.", "saddles from proposed paths, in r²SCAN at the searches' cutoff, in our DFT code (121 atoms): 33 s on one H100.", "single points in r²SCAN, with the search for lower states, in our DFT code, 6 runs (120 to 121 atoms): 104 to 327 s each on 8 vCPUs (AMD EPYC 9755).", "single points in r²SCAN, then r²SCAN+rVV10, then PBEsol, with the search for lower states, in our DFT code, 5 runs (121 atoms): 87 to 146 s each on 8 vCPUs (AMD EPYC 9755).", "single points in HSE06, then DD-PBE0, with the search for lower states, in our DFT code, 5 runs (121 atoms): 14 to 24 s each on one H100.", "relaxations of the film with the guest taken out, in r²SCAN at the searches' cutoff, in our DFT code, 2 runs (120 atoms): 126 to 161 s each on 4 vCPUs (AMD EPYC 9755)."]}